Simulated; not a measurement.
{"formula": "Zr5Si3", "space_group": "P6_3/mcm", "property": "dilute substitutional solute", "of": {"solute": "Ag"}, "method": {"name": "r²SCAN supercell, relaxed in a fixed cell and corrected for its strain", "program": "dft", "known_error": "In pure non-magnetic metals, plain r²SCAN missed 22 measured heats of solution by 0.13 eV on average and up to 0.5, 32 changes of volume by 0.6 Å³ and up to 3.8, with transition metals' the worst, and 18 bindings with a vacancy by 0.07 eV and up to 0.2, and all three heats at saturation were 0.3 to 0.7 eV too high; no compound was checked."}, "notes": ["One atom of Ag took the place of one of Si or Zr in a supercell of 48 atoms that repeats every 9.7 Å, and the atoms were relaxed in the fixed cell. Each of three unlike sites was calculated.", "An element's sites are numbered in the order in which the structure lists them."], "values": {"replaces": "Si", "heat_of_solution_from_its_element_eV": 0.88, "chemical_potential_of_the_replaced_atom_for_that_heat_from_its_element_eV": -1.84, "heat_of_solution_at_saturation_eV": 0.88, "change_of_volume_Å3_per_solute_atom": 5.2}, "structure": {"cell": {"a": 7.998, "c": 5.572}, "sites": [["Zr", "4d", "1/3", "2/3", 0], ["Zr", "6g", 0.2544, 0, 0.25], ["Si", "6g", 0.6114, 0, 0.25]], "relaxed_in": "r²SCAN", "starting_structure": "a measured one from the Crystallography Open Database"}, "ground_state": {"method": "r²SCAN", "program": "dft", "energy_above_hull_meV_per_atom": 22, "magnetic_order": "none"}, "notes_on_the_results": {"notes": ["Its heat of solution on Si is 0.88 eV, counted from fcc Ag (space group Fm-3m). By these energies the host lies above a mixture of other phases, and so can't grow in equilibrium. The conditions that those would set stand in for its growth, with a chemical potential, counted from the element at 0 K, of −1.84 eV for Si. The heat would be 1.92 eV on Zr2 and 1.97 eV on Zr1. None of the compounds of Ag that were calculated would form first in that growth, so the heat at saturation is the same. The higher the heat at saturation, the less dissolves. The host lies 22 meV per atom above its competing phases of other formulas, and is taken as level with them for the chemical potentials, which is a convention: setting them by the host and some of those phases could move a heat by many times that much.", "With the Ag on Si, relaxing moves the nearest atoms: 9 Zr by 0.06 Å outwards on average. The Ag ends 0.04 Å off the site, and as nearest neighbours has 9 Zr at 2.81 to 3.07 Å and 2 Si at 3.23 to 3.27 Å. By the cell's stress and the host's bulk modulus, each atom of Ag would swell the crystal by 5.2 Å³, or 27% of a mean atom's volume. The Ag has next to no moment.", "On Zr2 the Ag would change the volume by −3.0 Å³, and has 5 Si at 2.67 to 3.29 Å. On Zr1 it would change the volume by −2.7 Å³, and has 8 Zr at 2.78 to 3.31 Å and 6 Si at 2.87 Å.", "No site between the atoms was calculated. Each cell was relaxed again after the Ag had been pushed 0.3 Å off its place, so that no symmetry could hold it. That gained no more than 0.02 eV. A lower form may still have been missed. Zero-point motion and the entropy of vibrations are left out."]}, "run_times": {"this_property": ["Choice of a supercell: 3 s on 16 vCPUs (AMD EPYC).", "r²SCAN single point (16 atoms, 588 k-points): 13 s on 16 vCPUs (AMD EPYC).", "r²SCAN single point, 8 runs: from 13 s (16 atoms, 588 k-points) to 1.8 min (48 atoms, 196 k-points) on 16 vCPUs (AMD EPYC), summing to 7.2 min.", "r²SCAN relaxation in a fixed cell, 9 runs (48 atoms, 3×3×3 k-mesh): from 19 s (4 steps) to 56 s (5 steps) on 16 vCPUs (AMD EPYC), summing to 5.9 min.", "Together these used 3.6 vCPU-hours.", "Its runs, timed or not, include those on the perfect crystal, but not any shared ones behind its elements' energies and its competing phases."]}}